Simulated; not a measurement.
{"formula": "Zr3Zn4Ga2", "space_group": "C2/m", "property": "orbital make-up of the electronic states", "method": {"name": "r²SCAN, with Löwdin's projections of the states", "program": "our DFT code", "known_error": "In our tests on 61 crystals, our DFT code and VASP agreed within 0.05 eV on a centre and 1 point on a share nine times in ten, but another choice of orbitals often changes a share by 10 to 60% of itself, and typically moves a centre by 0.1 eV, or by 0.3 for an early metal's d and 0.7 for a metal's p."}, "notes": ["Our DFT code projects the states on free atoms' orbitals, made orthogonal by Löwdin's method, and our own script averages over energy, so counts and shares are approximate.", "A shell's centre is the mean energy of the middle 80% of its filled states, over all its element's atoms, and its marks are the means around their 10% and 90% points. Its count includes its share of the bonds, so a formally empty shell has one too.", "In our tests against measurement (in arXiv:1505.05245 and arXiv:2007.11150), r²SCAN put the d states of Zn and Cd 1.6 to 3.2 eV too high.", "Energies are from the Fermi level, and states are counted down to −17 eV. A shell may have gaps between its marks, so its centre is a mean and needn't be a level. Weight in a distant band can pull a mark far out, and the centre too.", "Densities of states are of both spins, and are converged to about 5%, except beside narrow peaks and in dips. Those at the Fermi level are averaged over about 0.1 eV, so beside a steep edge they take in its tail.", "The rest of the states lies in shells that aren't named, such as most elements' outer s, or in no orbital, as between the atoms. Most metals' empty p shells aren't projected on, so their neighbours' counts and shares take in part of that weight."], "values": {"filled_shells": {"Zr 4d": {"electrons_per_atom": 3.4, "centre_eV": -1.9, "lower_mark_eV": -5.9, "upper_mark_eV": -0.3}, "Zn 3d": {"electrons_per_atom": 9.9, "centre_eV": -7.43, "lower_mark_eV": -7.9, "upper_mark_eV": -6.9}, "Ga 4s": {"electrons_per_atom": 1.3, "centre_eV": -7.03, "lower_mark_eV": -8.9, "upper_mark_eV": -3.5}, "Ga 4p": {"electrons_per_atom": 3.0, "centre_eV": -2.74, "lower_mark_eV": -6.4, "upper_mark_eV": -0.9}}, "states_at_the_fermi_level_per_eV_per_atom": 0.38, "mean_states_per_eV_per_atom_in_ranges_from_the_fermi_level": {"−1.5 to 0 eV": 0.61, "−0.3 to 0 eV": 0.42, "0 to 0.3 eV": 0.36, "0 to 1.5 eV": 0.34}, "shares_at_the_fermi_level_percent": {"Zr 4d": 76, "Ga 4p": 8, "Zn 3d": 2, "the rest": 13}, "states_at_the_fermi_level_per_eV_per_atom_of_its_element": {"Zr 4d": 0.87, "Zn 3d": 0.015, "Ga 4s": 0.006, "Ga 4p": 0.14}}, "structure": {"cell": {"a": 9.841, "b": 4.263, "c": 8.065, "beta": 114.91}, "sites": [["Zr", "2a", 0, 0, 0], ["Zr", "4i", 0.3319, 0, 0.3343], ["Zn", "4i", 0.0504, 0, 0.3859], ["Zn", "4i", 0.2751, 0, 0.9446], ["Ga", "4i", 0.3905, 0, 0.7246]], "relaxed_in": "r²SCAN", "starting_structure": "a calculated one from the Alexandria database"}, "ground_state": {"method": "r²SCAN", "program": "our DFT code", "energy_above_hull_meV_per_atom": 0, "magnetic_order": "none"}, "notes_on_the_results": {"notes": ["Within 1.5 eV of the Fermi level the density of states, per eV and atom and averaged over about 0.1 eV, is highest (0.76) at −0.80 eV. It stays above half of that from −2.43 to −0.03 eV, which reaches beyond those 1.5 eV. Within 1.5 eV of the Fermi level it is lowest (0.22) at +0.65 eV."]}, "run_times": {"this_property": ["Our DFT code, r²SCAN single point with density of states (9 atoms, 10×10×10 k-mesh, 18×18×18 k-mesh for the density of states): 76 s on 16 vCPUs (AMD EPYC)."]}}